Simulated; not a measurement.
{"formula": "Ba2HfZrS6", "space_group": "Fm-3m", "property": "large polarons", "method": {"name": "r²SCAN+rVV10, by Fröhlich's model and Feynman's solution of it, from the band masses, the Born charges and the vibrations at Γ, with the response to a field in r²SCAN", "program": "dft", "known_error": "In our tests on six simple semiconductors and halides, the electrons' coupling lay within 20% of the value that follows from measurements in five (listed by Devreese, arXiv:cond-mat/0004497) and was half of it in CuCl (whose measured phonon we took from memory), and holes, edges of d or f bands and compounds of Pb, Bi or Po weren't tested."}, "notes": ["Spin–orbit coupling is left out. Where an edge is made of the levels of Hf, other than s levels, it can change that carrier's mass severalfold, and the other values change with the mass.", "Masses are in electron masses, at the polar phonons' energy from each band edge, and α is the Fröhlich coupling. The model leaves out short-range forces, which can trap a carrier whatever its α."], "caution": "Some of these results are doubtful; see the notes after them.", "structure": {"cell": {"a": 9.99}, "sites": [["Ba", "8c", 0.25, 0.25, 0.25], ["Hf", "4a", 0, 0, 0], ["Zr", "4b", 0.5, 0.5, 0.5], ["S", "24e", 0.249, 0, 0]], "relaxed_in": "r²SCAN+rVV10", "starting_structure": "a calculated one from the Alexandria database"}, "values": {"electron_frohlich_coupling": null, "electron_polaron_binding_meV": null, "electron_polaron_mass_m_e": null, "hole_frohlich_coupling": null, "hole_polaron_binding_meV": null, "hole_polaron_mass_m_e": null, "mean_longitudinal_polar_phonon_meV": null}, "ground_state": {"method": "r²SCAN+rVV10", "program": "dft", "energy_above_hull_meV_per_atom": 32, "magnetic_order": "none"}, "notes_on_the_results": {"notes": ["A vibration at Γ is imaginary, at 98i cm⁻¹, so the crystal would distort. That vibration's kinetic energy is 100% S.", "ε∞ is 8.28. What follows is for the undistorted crystal, and leaves out any vibration that stays imaginary with the long wave's own field. By the others, 1/ε∞ − 1/ε₀, as a mean over directions, is 0.114. The longitudinal polar modes that screen most lie between 23 and 53 meV. Of all this, only ε∞ counts as a value.", "Electrons, at Γ: the conductivity mass is 0.28, and α uses ⟨√m⟩² = 0.33, over 3 bands. Summed over the polar modes, α is 1.32, and with a mean phonon of 35 meV the length √(ħ/2mω) is 18.2 Å. The polaron is bound by 46.7 meV, and its mass is 0.36. With the band's anisotropy, the coupling is taken to add to the polaron's mass as α = 1.46 would in a round band. By direction and band, the masses run from about 0.18 to 2.3 or more, so one mass stands for them only roughly. None of these numbers for the electrons counts as a value, since the crystal would distort.", "Holes, at Γ: the conductivity mass is 0.90, and α uses ⟨√m⟩² = 0.84, over 3 bands. Summed over the polar modes, α is 2.11, and with a mean phonon of 35 meV the length √(ħ/2mω) is 11.4 Å. The polaron is bound by 75.3 meV, and its mass is 1.4. The bands' mixing, which is left out, would make the polaron heavier. By direction and band, the masses run from about 0.41 to 5.3 or more, so one mass stands for them only roughly. None of these numbers for the holes counts as a value, since the crystal would distort.", "With so narrow a calculated gap, ε∞ and a light band's mass can be far off, and the polarons' values with them.", "The remaining notes are on the crystal's structure and ground state.", "At its size, the gap in r²SCAN+rVV10 is typically 20 to 40% too narrow, by our tests, and can be under half the real one."]}, "run_times": {"this_property": ["r²SCAN+rVV10 finite-difference Γ-point phonons with their ground state (10 atoms, 5×5×5 k-mesh): 39 s on 16 vCPUs (Intel Xeon).", "r²SCAN DFPT permittivity and Born charges with their ground state (10 atoms, 5×5×5 k-mesh, further k-points of its own for the field's response): 19 s on 16 vCPUs (AMD EPYC).", "r²SCAN+rVV10 single point with band energies (10 atoms, 5×5×5 k-mesh, bands at 49 k-points): 33 s on 4 vCPUs (Intel Xeon).", "Together these used 18 vCPU-minutes."]}}